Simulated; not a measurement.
{"formula": "Ba2Ag3In4Al", "space_group": "P-4m2", "property": "Bader charges", "method": {"name": "r²SCAN, with Bader's analysis of the density", "program": "our DFT code", "known_error": "In our tests on over 100 crystals, our DFT code's and VASP's mean charges of an element differed by 0.01 e in the median, and by about 0.3 e at most, in perchlorates, where our DFT code's match a calculation with all the electrons."}, "notes": ["Sites are numbered by element in the order of the structure's list, and are given only where an element's atoms differ by 0.05 e or more.", "A Bader charge is not an oxidation state: in a salt it's usually smaller, and in an alloy it also counts how the atoms share the space.", "Our own script averages the atoms' charges, and gives any maximum of the density on a bond between two like atoms of a non-metal or metalloid to those atoms.", "Electrons between the atoms, as in an electride, count as an atom's unless the density has a maximum there."], "structure": {"cell": {"a": 4.735, "c": 11.945}, "sites": [["Ba", "2g", 0, 0.5, 0.248], ["Ag", "1a", 0, 0, 0], ["Ag", "2g", 0, 0.5, 0.6351], ["In", "1c", 0.5, 0.5, 0.5], ["In", "1d", 0, 0, 0.5], ["In", "2g", 0, 0.5, 0.8714], ["Al", "1b", 0.5, 0.5, 0]], "relaxed_in": "r²SCAN", "starting_structure": "a calculated one from the Alexandria database"}, "values": {"mean_charges_e": {"Ba": 1.27, "Ag": -0.65, "In": -0.24, "Al": 0.36}, "charges_of_unlike_sites_e": {"Ag1": -0.54, "Ag2": -0.7, "In1": 0.01, "In2": 0.01, "In3": -0.48}, "mean_basin_volumes_Å3": {"Ba": 28.3, "Ag": 26.4, "In": 27.9, "Al": 20.5}}, "ground_state": {"method": "r²SCAN", "program": "our DFT code", "energy_above_hull_meV_per_atom": 52, "magnetic_order": "none"}, "run_times": {"this_property": ["Our DFT code, r²SCAN single point with Bader charges (10 atoms, 384 k-points): 47 s on 4 vCPUs (AMD EPYC)."]}}